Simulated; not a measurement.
{"formula": "CuZnSi2O6", "space_group": "C2/c", "property": "refractive index and optical absorption", "method": {"name": "r²SCAN by independent particles, moved to HSE06's gap, without excitons, local fields, phonons or spin–orbit coupling", "program": "dft", "known_error": "We have no test on magnets, and in our tests on 54 other crystals with direct gaps over 1.2 eV, it missed the refractive index measured below the gap by 3% on average."}, "notes": ["The onsets share the error of HSE06's gap. In our tests on nine magnetic oxides of copper, HSE06's gap was always wider than the measured one, by 1.4 eV on average.", "Coordinates of k are in the reciprocal axes of the conventional cell.", "The remaining notes are on the crystal's structure and ground state.", "r²SCAN can choose the wrong magnetic order, or give one to a crystal that really has none."], "caution": "Some of these results are doubtful; see the notes after them.", "structure": {"cell": {"a": 9.854, "b": 9.294, "c": 5.238, "beta": 112.39}, "sites": [["Cu", "4e", 0, 0.104, 0.25], ["Zn", "4e", 0, 0.7636, 0.25], ["Si", "8f", 0.1994, 0.414, 0.2422], ["O", "8f", 0.1206, 0.0905, 0.6329], ["O", "8f", 0.1229, 0.2618, 0.1275], ["O", "8f", 0.1485, 0.4718, 0.4854]], "relaxed_in": "r²SCAN", "starting_structure": "a calculated one from the Materials Project"}, "values": {"refractive_index_at_long_wavelengths": 1.69, "electronic_permittivity": 2.86, "refractive_index_at_589_nm": 1.71, "refractive_index_at_589_nm_by_polarisation": {"at 13° from a": 1.68, "along b": 1.69, "at 35° from c": 1.75}, "birefringence_at_long_wavelengths": 0.067, "birefringence_at_589_nm": 0.07, "abbe_number": 49, "onset_of_direct_absorption_at_1_per_μm_eV": 4.04, "onset_above_band_gap_eV": 0.1, "onset_of_direct_absorption_at_10_per_μm_eV": 5.26, "direct_absorption_at_589_nm_per_μm": 0, "efficiency_of_an_ideal_solar_cell_0.5_μm_thick_by_direct_absorption_percent": 0.0}, "ground_state": {"method": "r²SCAN", "program": "dft", "energy_above_hull_meV_per_atom": 56, "magnetic_order": "antiferromagnetic"}, "notes_on_the_results": {"notes": ["Every transition is moved up by 2.72 eV, which makes the least direct gap 4.04 eV, as in HSE06. The band gap in HSE06 is 3.94 eV, and without phonons nothing is absorbed between the two.", "The transition across r²SCAN's least direct gap, at the zone-boundary point k = (1, 0, −0.5), is forbidden or nearly so: its Kane energy 2|p|²/m is under 0.01 eV. No transition at that point up to 3.0 eV higher has a mean Kane energy of 1 eV.", "Up to 11 eV, the mean ε₂, smoothed by 0.1 eV, has peaks of 0.67 at 5.4 eV, 1.1 at 6.4 eV and 0.58 at 7.8 eV.", "The shift exceeds the gap that it corrects, so the strength of the absorption near the edge is uncertain. Where that absorption is strong, the index is uncertain too, even at long wavelengths. In a magnet one shift for all transitions is crude, and those within an ion's own shell, which colour many such crystals, are missing.", "The remaining notes are on the crystal's structure and ground state.", "Another structure of this formula, one from the Materials Project in space group Pbca, lies 6 meV per atom below the crystal.", "Without a U, the gap in r²SCAN of a compound with moments on an open d shell can be several times too narrow."]}, "run_times": {"this_property": ["HSE06 single point with band energies (20 atoms, 36 k-points, bands at 7 k-points, spin-polarised): 55 s on 16 vCPUs (AMD EPYC).", "r²SCAN single point with independent-particle optics (20 atoms, 175 k-points, 127 bands, k·p interpolation between the k-points, spin-polarised): 63 s on 16 vCPUs (AMD EPYC).", "r²SCAN single point with independent-particle optics (20 atoms, 175 k-points, 1 k-point for the optics, 25 empty bands, spin-polarised): 54 s on 16 vCPUs (AMD EPYC).", "Together these used 46 vCPU-minutes."]}}